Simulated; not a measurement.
{"formula": "Ti4Nb2Ge3N3", "space_group": "C2/c", "property": "relaxed structure and formation energy", "method": {"name": "r²SCAN", "program": "dft", "known_error": "On compounds other than oxides and halides in our tests, it missed measured formation enthalpies by 0.06 eV per atom and volumes by 1.6% on average. Its competing phases and elements may have used any of our builds. Put on one zero, their energies agreed within 0.13 meV per atom in nine of ten, but about one magnetic run in fifty ended in another state."}, "notes": ["A learned potential took the relaxation's first steps, and DFT finished it. No distortion of lower symmetry was looked for, except any that an order of spins or orbitals brings, so the crystal may be unstable against one.", "The hull is built from a list of measured and predicted phases of these elements, in the same method. Most of those were relaxed by a learned potential and then loosely by DFT, which in a few left the potential's cell as it was.", "In our tests the cohesive energies of 22 transition metals missed by 0.4 eV per atom on average, and a compound carries its elements' errors in proportion.", "The states at the Fermi level are averaged over about 0.1 eV.", "A label such as Ti1 counts that element's sites, in the structure's order.", "Our list of phases has no other structure of this formula, so none was compared."], "values": {"formation_energy_eV_per_atom": -1.117, "energy_above_hull_meV_per_atom": 125, "cohesive_energy_eV_per_atom": 5.92, "band_gap_eV": 0.0, "states_at_fermi_level_per_eV_per_atom": 0.48, "unenhanced_sommerfeld_coefficient_mJ_per_K2_per_mol_of_atoms": 1.12, "density_g_per_cm3": 6.65, "volume_Å3_per_atom": 13.27, "magnetic_order": "none", "dimensions_of_bonding": 3, "is_polar": false, "nearest_neighbours_Å": {"Ti–N": 2.06, "Nb–N": 2.16, "Ti–Ge": 2.7}, "neighbours": {"Ti1 and Ti2": "3 N at 2.06 to 2.10 Å, 3 Ge at 2.70 to 2.72 Å, 5 Ti at 2.86 to 3.15 Å and 4 Nb at 2.87 to 3.16 Å", "Nb": "3 N (1 at 2.16 and 2 at 2.20 Å), 3 Ge (1 at 2.72, 1 at 2.73 and 1 at 2.74 Å), 1 Nb at 2.86 Å and 8 Ti at 2.87 to 3.16 Å", "Ge1 and Ge2": "4 Ti at 2.70 to 2.72 Å, 2 Nb at 2.72 to 2.74 Å and 4 Ge at 3.07 to 3.08 Å", "N1 and N2": "4 Ti at 2.06 to 2.10 Å and 2 Nb at 2.16 to 2.20 Å [NTi₄Nb₂ octahedron, angles 81 to 98°]"}, "lowest_mixture_of_other_formulas": [{"formula": "TiN", "space_group": "Fm-3m", "share_of_atoms": 0.458, "formation_energy_eV_per_atom": -1.943, "structure_is_from": "the Materials Project"}, {"formula": "NbGe2", "space_group": "P6_222", "share_of_atoms": 0.188, "formation_energy_eV_per_atom": -0.329, "structure_is_from": "the Materials Project"}, {"formula": "Ti5Ge3N", "space_group": "P6_3/mcm", "share_of_atoms": 0.188, "formation_energy_eV_per_atom": -1.053, "structure_is_by_analogy": true}, {"formula": "Nb5Ge3", "space_group": "I4/mcm", "share_of_atoms": 0.167, "formation_energy_eV_per_atom": -0.555, "structure_is_from": "Alexandria"}], "energy_above_that_mixture_meV_per_atom": 125}, "structure": {"cell": {"a": 9.355, "b": 5.421, "c": 12.934, "beta": 103.9}, "sites": [["Ti", "8f", 0.1123, 0.0887, 0.0876], ["Ti", "8f", 0.2236, 0.0807, 0.4124], ["Nb", "8f", 0.05, 0.4202, 0.9092], ["Ge", "4e", 0, 0.925, 0.25], ["Ge", "8f", 0.1718, 0.4109, 0.2511], ["N", "4c", 0.25, 0.25, 0], ["N", "8f", 0.0889, 0.2331, 0.5001]], "relaxed_in": "r²SCAN", "before_relaxation": {"source": "a calculated one from the Open Quantum Materials Database", "space_group": "C2/c", "cell": {"a": 9.33, "b": 5.385, "c": 13.127, "beta": 103.69}, "sites": [["Ti", "8f", 0.1125, 0.0877, 0.0878], ["Ti", "8f", 0.223, 0.0818, 0.4123], ["Nb", "8f", 0.0505, 0.4186, 0.908], ["Ge", "4e", 0, 0.9298, 0.25], ["Ge", "8f", 0.1724, 0.4115, 0.2507], ["N", "4c", 0.25, 0.25, 0], ["N", "8f", 0.0877, 0.2365, 0.4999]]}}, "notes_on_the_results": {"notes": ["Through its 3 N, each Ti shares edges with 2 Ti and 1 Nb, and corners with 5 Ti (Ti–N–Ti 94 to 180°) and 4 Nb. Through its 3 N, Nb shares edges with 2 Ti and 1 Nb, and corners with 8 Ti and 1 Nb (Nb–N–Nb 180°). That count leaves out Ge.", "The formation energy is relative to ω-Ti (lower in r²SCAN than its usual form), bcc Nb, diamond Ge and N₂ molecules.", "No lower state came from starting with parallel or opposed spins."]}, "run_times": {"relaxation_and_ground_state": ["The learned potential PET-MAD, first guess at the structure, which DFT may not use (24 atoms): 14 s on 4 vCPUs (AMD EPYC).", "r²SCAN single point, 13 runs: from 12 s (24 atoms, 120 k-points, light settings) to 1.8 min (48 atoms, 60 k-points, spin-polarised, light settings) on 16 vCPUs (Intel Xeon), summing to 7.8 min.", "r²SCAN relaxation, 2 runs (24 atoms): 38 s (144 k-points, 6 steps) and 73 s (288 k-points, 5 steps) on 16 vCPUs (Intel Xeon).", "r²SCAN single point with band energies (24 atoms, 144 k-points, bands at 219 k-points): 80 s on 16 vCPUs (Intel Xeon).", "Together these used 3.0 vCPU-hours."]}}